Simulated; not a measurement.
{"formula": "EuMoO4F", "space_group": "P2_1/c", "property": "vacancy", "of": {"defect": "F vacancy", "charge": 0}, "method": {"name": "r²SCAN supercell, relaxed in a fixed cell", "program": "dft", "known_error": "In 25 pure metals the vacancy's energy was 0.3 eV from the measured one on average and up to 1.1 eV off, and five vacancies other than O's in compounds with a gap were 0.2 to 1.1 eV too low; no alloy or metallic compound was checked, and of magnetic compounds only two oxides, whose O vacancies were 0.3 and 0.9 eV too high."}, "notes": ["It is in a ferromagnetic supercell of 84 atoms that repeats every 10.1 Å.", "Without a U, a semilocal functional misjudges the 4f shell of Eu. So a vacancy that changes the number of 4f electrons may be 1 eV or more off, and in an oxide one that adds to them is probably too cheap.", "In the compound the chemical potential of F is at most its element's, and wherever it is lower, the vacancy costs less by as much.", "This functional tends to spread electrons that may really be localised, with a distortion and a deep level, and no starting structure was made to localise a single one.", "Only the neutral defect was calculated, though in a crystal with a gap a charged one may cost less.", "The remaining notes are on the crystal's structure and ground state.", "r²SCAN puts Eu's filled 4f levels too high, which narrows the gap of a compound of divalent Eu or closes it, and its volume can be 5% too small. It also binds trivalent Eu too weakly, by about 0.6 eV for each Eu atom beyond its usual error, in our test against measurement.", "Beside the open 4f shell of trivalent Ce, Eu or Yb, the gap in r²SCAN usually opens at the 4f levels, and was 4 to 8 times too narrow in our tests on five oxides.", "r²SCAN can choose the wrong magnetic order, or give one to a crystal that really has none."], "caution": "The crystal's structure or ground state is in some doubt; see the notes after the results.", "structure": {"cell": {"a": 5.287, "b": 12.452, "c": 6.737, "beta": 112.89}, "sites": [["Eu", "4e", 0.1373, 0.0541, 0.2982], ["Mo", "4e", 0.424, 0.1423, 0.8699], ["O", "4e", 0.2039, 0.0636, 0.9638], ["O", "4e", 0.2673, 0.6558, 0.411], ["O", "4e", 0.3047, 0.2275, 0.2896], ["O", "4e", 0.4969, 0.071, 0.6648], ["F", "4e", 0.0387, 0.5985, 0.9554]], "relaxed_in": "r²SCAN", "starting_structure": "a calculated one from the Materials Project"}, "values": {"formation_energy_with_its_atom_put_in_its_element_eV": 2.04, "the_same_with_no_atom_moved_eV": 2.94, "element_as": "F₂ molecules", "change_of_net_moment_muB": 1.0}, "ground_state": {"method": "r²SCAN", "program": "dft", "energy_above_hull_meV_per_atom": 0, "magnetic_order": "ferromagnetic", "kind_of_order_is_decided_in_this_method": false}, "notes_on_the_results": {"notes": ["Relaxing moves the nearest atoms: 2 Eu by 0.18 Å outwards on average; 1 F by 0.51 Å inwards; 1 Mo by 0.06 Å outwards; 2 O by 0.05 to 0.18 Å inwards. The only distance that shortens by 0.4 Å or more, to under 3.6 Å, is F–O, from 3.77 to 3.23 Å.", "The crystal's gap in r²SCAN is 0.78 eV, and the vacancy leaves 11.0 electrons in it, about 0.2 eV above the valence band, and 1.0 electrons in the conduction band or near it. Further filled levels lie up to about 0.2 eV above the valence band. Electrons or holes crowd the band of so small a cell, and an estimate of that, 0.30 eV, has been taken off the energy. Even so, the vacancy's energy can lie 0.5 eV from a lone one's.", "A learned potential (PET-OMat) gave DFT its first guess, and found no other low minimum by pushing the atoms around this vacancy. From the undistorted crystal, DFT reached the same energy.", "The remaining notes are on the crystal's structure and ground state.", "Its Eu has a moment of about 6 μB, which marks it as trivalent, or nearly so. The real trivalent ion has no moment in its ground state, since its orbital moment, which is left out here, cancels its spin. r²SCAN also puts its one empty majority-spin 4f level at or just above the Fermi level, which closes any real gap or makes it far too narrow.", "The magnetic order is undecided, since the lowest states are too close to rank with confidence.", "The gap depends on the order: in r²SCAN and on the same k-points, another state, with opposed spins and no net moment, has a gap that is 0.09 eV wider."]}, "run_times": {"this_property": ["The learned potential PET-OMat, relaxations of a supercell with a vacancy (83 atoms, 1 defect position): 90 s on 16 vCPUs (AMD EPYC).", "r²SCAN relaxation in a fixed cell, 3 runs (8 k-points, spin-polarised): from 1.9 min (84 atoms, 6 steps) to 2.3 min (83 atoms, 6 steps) on 16 vCPUs (AMD EPYC), summing to 6.2 min.", "r²SCAN single point, 6 runs (spin-polarised): from 18 s (28 atoms, 24 k-points) to 4.8 min (83 atoms, 36 k-points) on 16 vCPUs (AMD EPYC), summing to 9.4 min.", "Together these used 4.6 vCPU-hours.", "Its runs, timed or not, include those on the perfect crystal, but not any shared ones behind its element's energy."]}}